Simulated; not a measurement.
{"formula": "MnVCl6", "space_group": "P1", "property": "relaxed structure and formation energy", "method": {"name": "r²SCAN+U+rVV10 (U = 1.7 eV on Mn and 1 eV on V)", "program": "dft", "known_error": "On oxides and halides with a U in our tests, it missed measured formation enthalpies by 0.03 eV per atom and volumes by 2% on average. Its competing phases and elements may have used any of our builds. Put on one zero, their energies agreed within 0.13 meV per atom in nine of ten, but about one magnetic run in fifty ended in another state."}, "notes": ["A learned potential took the relaxation's first steps, and DFT finished it. No distortion of lower symmetry was looked for, except any that an order of spins or orbitals brings, so the crystal may be unstable against one.", "The hull is built from a list of measured and predicted phases of these elements, in the same method. Most of those were relaxed by a learned potential and then loosely by DFT, which in a few left the potential's cell as it was.", "The energies of the metals with a U, and of O₂, F₂ and Cl₂, each have a shift that is fitted to measured formation enthalpies.", "A label such as Cl1 counts that element's sites, in the structure's order.", "Through its 6 Cl, Mn shares edges with 3 V. Through its 6 Cl, V shares edges with 3 Mn.", "The formation energy is relative to Mn's fitted energy, V's fitted energy and Cl₂'s fitted energy.", "Our list of phases has no other structure of this formula, so none was compared.", "In our tests on five chlorides and bromides, the gap in r²SCAN with a U was up to 1.5 eV too narrow.", "r²SCAN+U+rVV10 can choose the wrong magnetic order, or give one to a crystal that really has none."], "caution": "Some of these results are doubtful; see the notes after them.", "values": {"formation_energy_eV_per_atom": -1.38, "energy_above_hull_meV_per_atom": 0, "band_gap_eV": 0.46, "gap_is_direct": false, "least_direct_gap_eV": 0.47, "density_g_per_cm3": 2.85, "volume_Å3_per_atom": 23.24, "magnetic_order": "ferromagnetic", "kind_of_order_is_decided_in_this_method": true, "net_moment_μB_per_formula_unit": 6.0, "dimensions_of_bonding": 2, "is_polar": true, "nearest_neighbours_Å": {"V–Cl": 2.29, "Mn–Cl": 2.33}, "neighbours": {"Mn": "6 Cl (4 at 2.33, 1 at 2.57 and 1 at 2.58 Å) [MnCl₆ octahedron, uneven bonds, angles 84 to 93°]", "V": "6 Cl at 2.29 to 2.43 Å [VCl₆ octahedron, angles 82 to 99°]", "Cl1, Cl2, Cl3, Cl4, Cl5 and Cl6": "1 Mn at 2.33 to 2.58 Å and 1 V at 2.29 to 2.43 Å (Mn–Cl–V 92 to 96°)"}, "shortest_distances_of_other_pairs_Å": {"Mn–V": 3.51}, "lowest_mixture_of_other_formulas": [{"formula": "VCl4", "space_group": "P2/m", "share_of_atoms": 0.625, "formation_energy_eV_per_atom": -1.225, "structure_is_by_analogy": true}, {"formula": "MnCl2", "space_group": "R-3m", "share_of_atoms": 0.375, "formation_energy_eV_per_atom": -1.635, "structure_is_from": "the Materials Project"}], "energy_above_that_mixture_meV_per_atom": -1}, "structure": {"cell": {"a": 6.037, "b": 6.03, "c": 6.094, "alpha": 79.33, "beta": 71.84, "gamma": 61.99}, "sites": [["Mn", "1a", 0, 0, 0], ["V", "1a", 0.6577, 0.6572, 1.0011], ["Cl", "1a", 0.0487, 0.3389, 0.7745], ["Cl", "1a", 0.2632, 0.9735, 0.224], ["Cl", "1a", 0.4293, 0.6837, 0.7522], ["Cl", "1a", 0.5992, 0.3436, 0.2512], ["Cl", "1a", 0.7639, 0.9852, 0.7697], ["Cl", "1a", 0.9091, 0.6844, 0.2306]], "relaxed_in": "r²SCAN+U+rVV10 (U = 1.7 eV on Mn and 1 eV on V)", "before_relaxation": {"source": "a guess, made by putting other elements into another crystal's structure, and relaxing or resizing it with learned potentials", "space_group": "P1", "cell": {"a": 6.137, "b": 6.152, "c": 6.989, "alpha": 82.24, "beta": 74.33, "gamma": 61.67}, "sites": [["Mn", "1a", 0, 0, 0], ["V", "1a", 0.6604, 0.6593, 0.9999], ["Cl", "1a", 0.037, 0.3285, 0.8094], ["Cl", "1a", 0.2703, 0.9759, 0.1911], ["Cl", "1a", 0.4267, 0.6789, 0.7867], ["Cl", "1a", 0.6129, 0.36, 0.2131], ["Cl", "1a", 0.7681, 0.9659, 0.8011], ["Cl", "1a", 0.9046, 0.7057, 0.1988]]}}, "notes_on_the_results": {"notes": ["The strongest bonds, judged by their lengths, form layers, and the shortest contact between those is Cl–Cl at 3.56 Å.", "Occupations of the d shells' natural orbitals, out of 1 for each spin, with U = 1.7 eV on Mn and 1 eV on V: Mn, majority 1.00 × 3, 0.99, 0.66 and minority 0.22, 0.14, 0.06, 0.05, 0.04; V, majority 0.96, 0.95, 0.34, 0.26, 0.18 and minority 0.25, 0.22, 0.11, 0.07 × 2.", "The electrons with a U may settle in several states, and this is the lowest that a search found in this cell.", "The band gap is indirect, from a point near k = (0.24, 0.24, 0.49) to a point near k = (0.22, 0.33, 0.37). At their nearest, the two edges' k-points lie 0.18 Å⁻¹ apart. Both edges of the gap belong to the majority spin. The least direct gap within one spin lies at a point near k = (0.23, 0.33, 0.4). Here k is in the reciprocal axes of the conventional cell."]}, "run_times": {"relaxation_and_ground_state": ["The learned potential PET-OMat, first guess at the structure, which DFT may not use (8 atoms): 6 s on 4 vCPUs (AMD EPYC).", "r²SCAN+U+rVV10 single point, 4 runs (8 atoms, spin-polarised): from 6 s (3×3×3 k-mesh, light settings) to 15 s (48 k-points) on 4 vCPUs (AMD EPYC), summing to 43 s.", "r²SCAN+U+rVV10 single point, 31 runs (spin-polarised): from 7 s (8 atoms, 120 k-points, light settings) to 41 s (32 atoms, 30 k-points, light settings) on 16 vCPUs, summing to 9.2 min.", "r²SCAN+U+rVV10 search for the lowest filling of the orbitals, 2 runs (8 atoms, spin-polarised, light settings): 14 s (18 k-points) and 20 s (12 k-points) on 4 vCPUs (AMD EPYC).", "r²SCAN+U+rVV10 relaxation, 9 runs (spin-polarised): from 14 s (8 atoms, 120 k-points, 2 steps) to 4.8 min (32 atoms, 30 k-points, 8 steps) on 16 vCPUs, summing to 12 min.", "r²SCAN+U+rVV10 single point with band energies, 2 runs (8 atoms, 288 k-points, spin-polarised): 28 s (bands at 423 k-points) and 39 s (bands at 53 k-points) on 16 vCPUs.", "Together these used 6.1 vCPU-hours."]}}